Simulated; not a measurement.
{"formula": "MnFe5(PO4)6", "space_group": "P1", "property": "Bader charges", "method": {"name": "r²SCAN+U (U = 1.7 eV on Mn and 2.5 eV on Fe), with Bader's analysis of the density", "program": "our DFT code", "known_error": "In our tests on over 100 crystals, our DFT code's and VASP's mean charges of an element differed by 0.01 e in the median, and by about 0.3 e at most, in perchlorates, where our DFT code's match a calculation with all the electrons."}, "notes": ["Sites are numbered by element in the order of the structure's list, and are given only where an element's atoms differ by 0.05 e or more.", "A Bader charge is not an oxidation state: in a salt it's usually smaller, and in an alloy it also counts how the atoms share the space.", "Our own script averages the atoms' charges, and gives any maximum of the density on a bond between two like atoms of a non-metal or metalloid to those atoms.", "The remaining notes are on the crystal's structure and ground state.", "In our tests on oxides, the gap in r²SCAN with a U missed measured ones by 0.5 eV on average, and was about as often too wide as too narrow.", "r²SCAN+U can choose the wrong magnetic order, or give one to a crystal that really has none.", "With a U, an order of the d orbitals can distort a crystal far more than it really does."], "caution": "The crystal's structure or ground state is in some doubt; see the notes after the results.", "values": {"mean_charges_e": {"Mn": 1.97, "Fe": 2.04, "P": 3.9, "O": -1.48}, "charges_of_unlike_sites_e": {"O1": -1.47, "O2": -1.48, "O3": -1.48, "O4": -1.49, "O5": -1.47, "O6": -1.49, "O7": -1.48, "O8": -1.49, "O9": -1.49, "O10": -1.48, "O11": -1.49, "O12": -1.49, "O13": -1.49, "O14": -1.48, "O15": -1.49, "O16": -1.49, "O17": -1.49, "O18": -1.45, "O19": -1.47, "O20": -1.53, "O21": -1.49, "O22": -1.45, "O23": -1.48, "O24": -1.49}, "mean_basin_volumes_Å3": {"Mn": 7.8, "Fe": 8.0, "P": 2.8, "O": 14.9}}, "structure": {"cell": {"a": 8.272, "b": 8.349, "c": 8.423, "alpha": 61.23, "beta": 61.96, "gamma": 61.99}, "sites": [["Mn", "1a", 0, 0, 0], ["Fe", "1a", 0.2145, 0.2061, 0.2064], ["Fe", "1a", 0.3604, 0.3541, 0.3542], ["Fe", "1a", 0.5099, 0.4986, 0.4995], ["Fe", "1a", 0.7128, 0.7086, 0.7062], ["Fe", "1a", 0.8638, 0.8519, 0.8483], ["P", "1a", 0.1115, 0.3987, 0.8069], ["P", "1a", 0.3126, 0.8991, 0.5994], ["P", "1a", 0.4048, 0.808, 0.1016], ["P", "1a", 0.612, 0.3062, 0.904], ["P", "1a", 0.8089, 0.1044, 0.4035], ["P", "1a", 0.9114, 0.6057, 0.3059], ["O", "1a", 0.0393, 0.2401, 0.8516], ["O", "1a", 0.108, 0.9084, 0.7473], ["O", "1a", 0.1144, 0.4507, 0.2901], ["O", "1a", 0.1872, 0.3568, 0.9593], ["O", "1a", 0.2477, 0.8529, 0.0277], ["O", "1a", 0.2635, 0.4157, 0.6045], ["O", "1a", 0.3001, 0.104, 0.4466], ["O", "1a", 0.3624, 0.9614, 0.1751], ["O", "1a", 0.3646, 0.7462, 0.5208], ["O", "1a", 0.4183, 0.6039, 0.257], ["O", "1a", 0.457, 0.2894, 0.1044], ["O", "1a", 0.4633, 0.8549, 0.6807], ["O", "1a", 0.5422, 0.3493, 0.7465], ["O", "1a", 0.6051, 0.2612, 0.4212], ["O", "1a", 0.6085, 0.7942, 0.9484], ["O", "1a", 0.686, 0.4606, 0.863], ["O", "1a", 0.7565, 0.5345, 0.3401], ["O", "1a", 0.7701, 0.1032, 0.9169], ["O", "1a", 0.7965, 0.9487, 0.6075], ["O", "1a", 0.843, 0.0312, 0.2564], ["O", "1a", 0.8664, 0.6722, 0.4642], ["O", "1a", 0.9267, 0.7656, 0.1033], ["O", "1a", 0.9547, 0.6008, 0.7941], ["O", "1a", 0.9658, 0.1791, 0.3588]], "relaxed_in": "r²SCAN+U (U = 1.7 eV on Mn and 2.5 eV on Fe)", "starting_structure": "a calculated one from the Alexandria database"}, "ground_state": {"method": "r²SCAN+U", "program": "our DFT code", "energy_above_hull_meV_per_atom": 49, "magnetic_order": "ferrimagnetic"}, "notes_on_the_results": {"notes": ["The remaining notes are on the crystal's structure and ground state.", "The crystal's relaxation began in space group R3 with 36 atoms in the primitive cell, and didn't keep that symmetry."]}, "run_times": {"this_property": ["Our DFT code, r²SCAN+U single point with Bader charges (36 atoms, 5×5×5 k-mesh, spin-polarised): 4.5 min on 16 vCPUs (AMD EPYC)."]}}